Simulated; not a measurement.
{"property": "hyperfine couplings of a paramagnetic defect, as ESR and ENDOR would see them", "host": "monoclinic ZrO₂", "formula": "ZrO2", "defect": "La on a site of Zr next to N on a site of O", "symbol": "La_Zr–N_O", "charge": 1, "spin_S": "1/2", "lies_on": "site 2 of O's 2 kinds (3 Zr at a mean 2.09 Å in the crystal)", "method": "Every coupling is calculated by DFT, and not measured, in the plane-wave PAW program VASP 6.6.1 (a patched build), with the tensors as in Szász, Hornos, Marsman and Gali (Phys. Rev. B 88, 075202). Each is under its method's name: the screened hybrid HSE06; DD-PBE0, an unscreened hybrid with a share of 1/ε∞ = 0.206 of exact exchange (with ε∞ from r²SCAN in our DFT code); the meta-GGA r²SCAN; or the GGA PBEsol. With less exact exchange a trapped carrier tends to spread further. The cell has 144 sites, on r²SCAN's lattice from our DFT code, with the Γ point alone, a cutoff of 400 eV and the PAW files La_GW, N, O and Zr_sv_GW. The starting structure and the spin came from an earlier search over sites, shapes and spins, in r²SCAN and HSE06 in our DFT code. HSE06 relaxed it at that spin, aiming at forces under 0.05 eV/Å. Each method was then made self-consistent at that one structure and spin, from HSE06's orbitals. The contact term includes VASP's perturbative term for the core's polarisation at N and O, which VASP finds with a GGA's potential in every method. It leaves out the frozen core's polarisation at La and Zr. No quadrupole coupling is given for La, as the field gradient there depends too much on the PAW file or on spin–orbit coupling. The calculation is scalar-relativistic, with no spin–orbit coupling, and so has no g shift and no orbital term. It has no vibrations either. Nuclear spins, moments and abundances are from EasySpin's table, after Stone (IAEA INDC(NDS)-0658 and 0650).", "lab_check": "For nuclei other than transition-metal guests' own, the method passed its check against 73 measured couplings of 45 centres: HSE06's median error in a coupling's size was 7%, with 65 within 30%. DD-PBE0's was 7%, r²SCAN's 10% and PBEsol's 19%. HSE06's median error in 16 measured quadrupole couplings' sizes was 8%, and 58 of 71 centres had the point group of their source's model. Signs weren't checked, and many of the measured values were read from abstracts or from others' tables. Another 8 measured centres have no finished calculation.", "known_error": "In tests in HSE06 on a few centres, the largest coupling of the atom with the most spin changed by up to 7% in a cell twice as large (5 centres, in SiC, AlN, Si₃N₄ and HfO₂), by up to 3% with a higher cutoff and finer grids (9 centres), and by under 1% when relaxed further (10). In the first two of those tests, weaker couplings changed by up to 11% and 6%. All of those were at the Γ point. For five more centres in smaller cells of InGaZnO₄, In₂O₃ and ZnO, three of them at a mean-value point, the higher cutoff and finer grids changed none by over 4%. In narrower gaps the spin reaches further, and the errors are larger: for Se⁺ in Si, in PBEsol, 512 sites on a mesh changed the nearest Si's coupling by about 20%, and a weaker one by over a factor of two. Each PAW file was tested on a few small radicals or free ions, against all-electron X2C in PySCF in the same functional, with the coupling's operator by our own code. Each isotope below has VASP's error in a for the worst test with s-like spin, and for the worst with pure p or d spin, whose a comes from polarisation alone, where there was such a test. Those errors are percentages of the all-electron HSE06 value, and a positive one lies on the side away from zero. With p or d spin, much of r²SCAN's and PBEsol's difference from HSE06 in a is this error in the core's treatment, so b and the atoms' spins compare the functionals more fairly. The field gradients weren't tested in that way. Quadrupole couplings of B, Zn, Ga, Ge and In may be somewhat off. Searching 61 defects again, with three times the random moves, found a lower state at 7 of their 183 stable charges (4%).", "definitions": "Couplings are for H = S·A·I, with the state's whole spin S, and include the sign of the isotope's magnetic moment. The isotropic part a is the contact term. The axial part b is half of the dipolar principal value of largest size, so an axial tensor has a + 2b along its axis and a − b across it. At g = 2, 28.0 MHz splits a line by 1 mT. Vzz is the electric field gradient's principal value of largest size, and η is |Vxx − Vyy|/|Vzz|. In the methods other than HSE06, b and Vzz are from the principal values whose axes lie nearest to HSE06's. An atom's spin is the net spin, in electrons, of all the space that is nearer to it than to any other atom, so a vacancy's is shared among its neighbours. The parts by angular momentum are those within its PAW sphere, which misses much of a diffuse orbital and can take in some of a neighbour's. Places are in Å from the defect's middle. They and the axes are in the Cartesian frame of the primitive cell below. A small v is a vacancy.", "notes": ["A small a of Zr is rough, and wasn't used in finding the point group. The couplings were calculated with VASP's fine grid doubled. "], "structure_in_HSE06": {"in_words": "One La lies on a 7-fold site of Zr, with 6 O at 2.24 to 2.44 Å and 1 N at 2.94 Å. One N lies 0.79 Å from a 3-fold site of O, with 1 O at 1.38 Å, 2 Zr at 2.18 to 2.31 Å and 1 La at 2.94 Å. Those two atoms are 2.94 Å apart.", "atoms_as_element_x_y_z_spin": ["La 0.38 0.40 1.36 0.00", "N -0.38 -0.40 -1.36 0.77", "O -0.21 -0.76 -2.68 0.13", "Zr 1.04 -2.05 -1.26 -0.01", "O -1.53 1.47 0.85 0.00", "O -0.80 -1.38 2.06 0.00", "O 1.22 1.92 2.86 0.00", "Zr -2.27 0.85 -0.96 -0.01", "O 2.04 -0.93 0.24 0.01", "O 1.64 1.98 0.04 0.00", "O 1.61 -0.81 3.08 0.00", "O -0.82 -2.98 -1.59 0.03", "O -2.85 -0.74 -2.28 0.01", "O -0.88 2.24 -1.62 0.03", "O 2.37 -0.76 -2.36 0.00"]}, "spin_on_all_atoms_by_element": {"HSE06": {"La": 0.0, "N": 0.77, "O": 0.22, "Zr": 0.01}, "DD-PBE0": {"La": 0.0, "N": 0.76, "O": 0.23, "Zr": 0.01}, "r²SCAN": {"La": 0.0, "N": 0.76, "O": 0.24, "Zr": 0.01}, "PBEsol": {"La": 0.0, "N": 0.69, "O": 0.28, "Zr": 0.02}}, "isotopes": {"¹⁴N": {"I": "1", "γ/2π_MHz/T": 3.078, "Q_barn": 0.02044, "natural_abundance_percent": 99.632, "tests_on_radicals": {"with s-like spin": {"all_electron_a_in_HSE06_MHz": 127, "VASP's_error_percent": {"HSE06": 2, "r²SCAN": 13, "PBEsol": 5}}, "with pure p spin": {"all_electron_a_in_HSE06_MHz": 26.2, "VASP's_error_percent": {"HSE06": 6, "r²SCAN": 67, "PBEsol": 22}}, "VASP's_error_in_b_in_HSE06_percent": 3}}, "¹³⁹La": {"I": "7/2", "γ/2π_MHz/T": 6.061, "Q_barn": 0.2, "natural_abundance_percent": 99.91, "tests_on_radicals": {"with pure d spin": "none", "with s-like spin": {"all_electron_a_in_HSE06_MHz": 2920, "VASP's_error_percent": {"HSE06": -8, "r²SCAN": -11, "PBEsol": -17}}, "VASP's_error_in_b_in_HSE06_percent": -2}}, "¹⁷O": {"I": "5/2", "γ/2π_MHz/T": -5.774, "Q_barn": -0.0256, "natural_abundance_percent": 0.038, "tests_on_radicals": {"with s-like spin": {"all_electron_a_in_HSE06_MHz": -275, "VASP's_error_percent": {"HSE06": 3, "r²SCAN": 15, "PBEsol": 6}}, "with pure p spin": {"all_electron_a_in_HSE06_MHz": -58.8, "VASP's_error_percent": {"HSE06": 5, "r²SCAN": 69, "PBEsol": 19}}, "VASP's_error_in_b_in_HSE06_percent": 2}}, "⁹¹Zr": {"I": "5/2", "γ/2π_MHz/T": -3.975, "Q_barn": -0.176, "natural_abundance_percent": 11.22, "tests_on_radicals": {"with pure d spin": {"all_electron_a_in_HSE06_MHz": 241, "VASP's_error_percent": {"HSE06": 16, "r²SCAN": 58}}, "with s-like spin": {"all_electron_a_in_HSE06_MHz": -255, "VASP's_error_percent": {"HSE06": -12, "r²SCAN": -9, "PBEsol": -10}}, "VASP's_error_in_b_in_HSE06_percent": 0}}}, "about_the_shells": "No symmetry was imposed on the runs. The approximate point group has those of the crystal's operations that keep the nearby atoms within 0.07 Å (0.2 Å in a flexible network, if its bonds match), and the main spins and their couplings within 15%, in HSE06 or on a mesh if one was run. Spins and tensors are averaged over it, since the supercell and its k-point often have less symmetry than the defect. Where they split like nuclei by more than that, the group found is too low. A shell is the nuclei of one element that lie about as far from the defect's middle and whose principal values match within about 5% of the largest, by symmetry or by chance. Its values are their mean, and its place, neighbours and axis are those of one of them. Only the defect's own atoms, those with the most spin and the most strongly coupled are given, and none that lies nearly as close to the defect's image in the next cell. The values are for one frozen structure, whose spin can be gathered on fewer atoms than ESR finds. A real centre that hops or tunnels between like distortions shows their average, and one on another of the host's sites may differ.", "approximate_point_group": "C1", "shells": [{"nucleus": "¹⁴N", "count": 1, "role": "the defect's own and the one with the most spin in HSE06", "place_Å": "-0.38 -0.40 -1.36", "neighbours": "1 O at 1.38 Å, 2 Zr at 2.18 to 2.31 Å and 1 La at 2.94 Å", "spin_on_each_atom": {"HSE06": 0.774, "DD-PBE0": 0.764, "r²SCAN": 0.757, "PBEsol": 0.693}, "spin_in_its_sphere_in_HSE06": {"s": 0.021, "p": 0.516}, "isotropic_a_MHz": {"HSE06": 31.5, "DD-PBE0": 29.2, "r²SCAN": 55.7, "PBEsol": 19.7}, "core's_part_of_a_in_HSE06_MHz": -39.8, "axial_b_MHz": {"HSE06": 39.7, "DD-PBE0": 39.3, "r²SCAN": 39.8, "PBEsol": 35.0}, "principal_values_in_HSE06_MHz": [111, -9.56, -6.71], "axis_of_b_in_HSE06": "0.61 0.79 -0.12", "quadrupole_coupling_eQVzz/h_MHz": {"HSE06": -6.66, "DD-PBE0": -6.62, "r²SCAN": -6.66, "PBEsol": -6.14}, "η_in_HSE06": 0.53}, {"nucleus": "¹³⁹La", "count": 1, "role": "the defect's own", "place_Å": "0.38 0.40 1.36", "from_the_nearest_atom_with_the_most_spin_Å": 2.94, "neighbours": "6 O at 2.24 to 2.44 Å and 1 N at 2.94 Å", "spin_on_each_atom": {"HSE06": 0.001, "DD-PBE0": 0.001, "r²SCAN": 0.0, "PBEsol": 0.001}, "isotropic_a_MHz": {"HSE06": -1.81, "DD-PBE0": -1.63, "r²SCAN": -3.54, "PBEsol": -0.97}, "axial_b_MHz": {"HSE06": 1.11, "DD-PBE0": 1.12, "r²SCAN": 1.38, "PBEsol": 1.26}, "principal_values_in_HSE06_MHz": [-3.75, -2.08, 0.4], "axis_of_b_in_HSE06": "-0.02 -0.57 0.82"}, {"nucleus": "¹⁷O", "count": 1, "place_Å": "-0.21 -0.76 -2.68", "from_the_nearest_atom_with_the_most_spin_Å": 1.38, "neighbours": "1 N at 1.38 Å and 3 Zr at 2.29 to 2.33 Å", "spin_on_each_atom": {"HSE06": 0.128, "DD-PBE0": 0.131, "r²SCAN": 0.13, "PBEsol": 0.144}, "spin_in_its_sphere_in_HSE06": {"s": 0.002, "p": 0.094}, "isotropic_a_MHz": {"HSE06": -13.4, "DD-PBE0": -12.2, "r²SCAN": -24.4, "PBEsol": -6.21}, "core's_part_of_a_in_HSE06_MHz": 17.6, "axial_b_MHz": {"HSE06": -23.6, "DD-PBE0": -23.9, "r²SCAN": -23.1, "PBEsol": -24.6}, "principal_values_in_HSE06_MHz": [-60.6, 12.1, 8.32], "axis_of_b_in_HSE06": "0.58 0.80 -0.14", "quadrupole_coupling_eQVzz/h_MHz": {"HSE06": -11.6, "DD-PBE0": -11.5, "r²SCAN": -11.6, "PBEsol": -10.7}, "η_in_HSE06": 0.47}, {"nucleus": "⁹¹Zr", "count": 1, "place_Å": "-1.72 -2.33 -3.46", "from_the_nearest_atom_with_the_most_spin_Å": 3.15, "neighbours": "7 O at 2.04 to 2.31 Å", "spin_on_each_atom": {"HSE06": 0.011, "DD-PBE0": 0.011, "r²SCAN": 0.012, "PBEsol": 0.014}, "spin_in_its_sphere_in_HSE06": {"s": 0.002, "p": 0.001, "d": 0.006}, "isotropic_a_MHz": {"HSE06": -16.4, "DD-PBE0": -15.7, "r²SCAN": -15.4, "PBEsol": -17.4}, "axial_b_MHz": {"HSE06": -2.76, "DD-PBE0": -2.84, "r²SCAN": -2.76, "PBEsol": -3.3}, "principal_values_in_HSE06_MHz": [-22.0, -13.9, -13.5], "axis_of_b_in_HSE06": "0.65 0.70 0.30", "quadrupole_coupling_eQVzz/h_MHz": {"HSE06": -37.2, "DD-PBE0": -37.2, "r²SCAN": -36.7, "PBEsol": -36.6}, "η_in_HSE06": 0.69}, {"nucleus": "¹⁷O", "count": 1, "place_Å": "-0.88 2.24 -1.62", "from_the_nearest_atom_with_the_most_spin_Å": 2.7, "neighbours": "3 Zr at 2.08 to 2.12 Å", "spin_on_each_atom": {"HSE06": 0.027, "DD-PBE0": 0.028, "r²SCAN": 0.031, "PBEsol": 0.039}, "spin_in_its_sphere_in_HSE06": {"s": 0.001, "p": 0.023}, "isotropic_a_MHz": {"HSE06": -10.1, "DD-PBE0": -9.98, "r²SCAN": -12.0, "PBEsol": -9.6}, "core's_part_of_a_in_HSE06_MHz": 3.74, "axial_b_MHz": {"HSE06": -4.75, "DD-PBE0": -4.92, "r²SCAN": -5.46, "PBEsol": -6.22}, "principal_values_in_HSE06_MHz": [-19.7, -5.42, -5.36], "axis_of_b_in_HSE06": "-0.39 0.92 -0.05", "quadrupole_coupling_eQVzz/h_MHz": {"HSE06": -1.13, "DD-PBE0": -1.09, "r²SCAN": -0.99, "PBEsol": -0.97}, "η_in_HSE06": 0.88}, {"nucleus": "⁹¹Zr", "count": 1, "place_Å": "1.36 0.40 -3.95", "from_the_nearest_atom_with_the_most_spin_Å": 3.22, "neighbours": "7 O at 2.06 to 2.33 Å", "spin_on_each_atom": {"HSE06": 0.007, "DD-PBE0": 0.007, "r²SCAN": 0.007, "PBEsol": 0.009}, "spin_in_its_sphere_in_HSE06": {"s": 0.002, "p": 0.001, "d": 0.003}, "isotropic_a_MHz": {"HSE06": -12.9, "DD-PBE0": -13.3, "r²SCAN": -12.9, "PBEsol": -14.8}, "axial_b_MHz": {"HSE06": -1.87, "DD-PBE0": -1.93, "r²SCAN": -1.86, "PBEsol": -2.26}, "principal_values_in_HSE06_MHz": [-16.7, -11.1, -11.0], "axis_of_b_in_HSE06": "0.61 0.55 -0.58", "quadrupole_coupling_eQVzz/h_MHz": {"HSE06": -50.4, "DD-PBE0": -50.3, "r²SCAN": -49.1, "PBEsol": -49.9}, "η_in_HSE06": 0.19}, {"nucleus": "¹⁷O", "count": 1, "place_Å": "-0.82 -2.98 -1.59", "from_the_nearest_atom_with_the_most_spin_Å": 2.62, "neighbours": "3 Zr at 2.08 to 2.17 Å", "spin_on_each_atom": {"HSE06": 0.03, "DD-PBE0": 0.031, "r²SCAN": 0.034, "PBEsol": 0.042}, "spin_in_its_sphere_in_HSE06": {"s": 0.001, "p": 0.023}, "isotropic_a_MHz": {"HSE06": -5.13, "DD-PBE0": -4.89, "r²SCAN": -7.44, "PBEsol": -3.95}, "core's_part_of_a_in_HSE06_MHz": 3.92, "axial_b_MHz": {"HSE06": -4.9, "DD-PBE0": -5.05, "r²SCAN": -5.54, "PBEsol": -6.23}, "principal_values_in_HSE06_MHz": [-14.9, -0.42, -0.04], "axis_of_b_in_HSE06": "-0.30 0.79 0.53", "quadrupole_coupling_eQVzz/h_MHz": {"HSE06": 0.69, "DD-PBE0": 0.64, "r²SCAN": 0.53, "PBEsol": 0.5}, "η_in_HSE06": 0.78}, {"nucleus": "⁹¹Zr", "count": 1, "place_Å": "-2.27 0.85 -0.96", "from_the_nearest_atom_with_the_most_spin_Å": 2.31, "neighbours": "6 O at 2.06 to 2.29 Å and 1 N at 2.31 Å", "spin_on_each_atom": {"HSE06": -0.007, "DD-PBE0": -0.007, "r²SCAN": -0.009, "PBEsol": -0.005}, "spin_in_its_sphere_in_HSE06": {"s": -0.002, "p": -0.001, "d": -0.006}, "isotropic_a_MHz": {"HSE06": 9.85, "DD-PBE0": 9.4, "r²SCAN": 10.8, "PBEsol": 8.11}, "axial_b_MHz": {"HSE06": 0.66, "DD-PBE0": 0.62, "r²SCAN": 0.71, "PBEsol": 0.48}, "principal_values_in_HSE06_MHz": [11.2, 9.24, 9.14], "axis_of_b_in_HSE06": "0.90 -0.36 -0.23", "quadrupole_coupling_eQVzz/h_MHz": {"HSE06": 35.7, "DD-PBE0": 35.5, "r²SCAN": 35.1, "PBEsol": 34.1}, "η_in_HSE06": 0.15}], "agreement_between_methods": {"about": "Each is against HSE06. The overlap is 1 − Σ|s − s′|/Σ(|s| + |s′|) over all atoms, and is 1 where their spins are the same. The counts and the mean are over the shells above that have a principal value of 5 MHz or more in HSE06, and the mean is of the changes' sizes, in the principal value whose axis lies nearest to that of HSE06's largest. DD-PBE0 has nearly HSE06's share of exact exchange in this host, so their agreement is little test.", "DD-PBE0": {"overlap_of_the_atoms'_spins": 0.99, "shells_with_the_same_sign_of_a": "7 of 7", "same_strongest_shell": true, "mean_change_in_the_largest_principal_value_percent": 2}, "r²SCAN": {"overlap_of_the_atoms'_spins": 0.98, "shells_with_the_same_sign_of_a": "7 of 7", "same_strongest_shell": true, "mean_change_in_the_largest_principal_value_percent": 13}, "PBEsol": {"overlap_of_the_atoms'_spins": 0.92, "shells_with_the_same_sign_of_a": "7 of 7", "same_strongest_shell": true, "mean_change_in_the_largest_principal_value_percent": 13}}, "host_crystal": {"space_group": "P2_1/c", "primitive_cell_Å": ["5.1534 0.0000 -0.0098", "0.0000 5.2249 0.0000", "-0.8617 0.0000 5.2606"], "supercell_matrix": [[-1, -2, -1], [1, -2, 1], [-2, 1, 1]], "nearest_image_Å": 12.5}, "run_times": ["a rough start in PBEsol or PBEsol+U, an HSE06 relaxation, and the couplings in HSE06 and then in the three other methods, in VASP (144 atoms): 14,072 s on 16 vCPUs (AMD EPYC)."]}